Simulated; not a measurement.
{"formula": "Ca3Ga5Al6", "space_group": "Pmmn", "property": "electric field gradients and quadrupole couplings", "method": {"name": "r²SCAN", "program": "dft", "known_error": "In our tests on 74 crystals, 83 quadrupole couplings of various elements lay typically 10% from the measured ones, and within 25% four times in five, though small ones can be far off."}, "notes": ["The gradients are for atoms at rest. Vzz is the tensor's principal value of largest size. A coupling is the size of eQVzz/h, for the isotope's tabulated quadrupole moment Q (Stone, IAEA, INDC(NDS)-0833, 2021). A site's number counts its element's sites in the structure's order."], "caution": "Some of these results are doubtful; see the notes after them.", "structure": {"origin_choice": 2, "cell": {"a": 4.126, "b": 12.468, "c": 11.112}, "sites": [["Ca", "2a", 0.25, 0.25, 0.2448], ["Ca", "4e", 0.25, 0.5928, 0.2479], ["Ga", "2a", 0.25, 0.25, 0.6419], ["Ga", "4e", 0.25, 0.1135, 0.982], ["Ga", "4e", 0.25, 0.5786, 0.6477], ["Al", "2b", 0.25, 0.75, 0.0096], ["Al", "2b", 0.25, 0.75, 0.5086], ["Al", "4e", 0.25, 0.0843, 0.4964], ["Al", "4e", 0.25, 0.5733, 0.8756]], "relaxed_in": "r²SCAN", "starting_structure": "a calculated one from the Alexandria database"}, "values": {"sites": {"Ca1": {"Vzz_1e21_V_per_m2": 0.72, "asymmetry": 0.85, "isotope": "43Ca", "quadrupole_coupling_size_MHz": 0.712, "highest_NQR_line_MHz": 0.141}, "Ca2": {"Vzz_1e21_V_per_m2": 0.66, "asymmetry": 0.2, "isotope": "43Ca", "quadrupole_coupling_size_MHz": 0.646, "highest_NQR_line_MHz": 0.138}, "Ga1": {"Vzz_1e21_V_per_m2": 0.76, "asymmetry": 0.43, "isotope": "69Ga", "quadrupole_coupling_size_MHz": 3.13, "highest_NQR_line_MHz": 1.62}, "Ga2": {"Vzz_1e21_V_per_m2": 5.09, "asymmetry": 0.38, "isotope": "69Ga", "quadrupole_coupling_size_MHz": 21.0, "highest_NQR_line_MHz": 10.8}, "Ga3": {"Vzz_1e21_V_per_m2": -2.43, "asymmetry": 0.18, "isotope": "69Ga", "quadrupole_coupling_size_MHz": 10.0, "highest_NQR_line_MHz": 5.05}, "Al1": {"Vzz_1e21_V_per_m2": -0.98, "asymmetry": 0.47, "Vzz_axis": "along c", "isotope": "27Al", "quadrupole_coupling_size_MHz": 3.47, "highest_NQR_line_MHz": 1.0}, "Al2": {"Vzz_1e21_V_per_m2": -0.8, "asymmetry": 0.75, "Vzz_axis": "along c", "isotope": "27Al", "quadrupole_coupling_size_MHz": 2.84, "highest_NQR_line_MHz": 0.783}, "Al3": {"Vzz_1e21_V_per_m2": -0.92, "asymmetry": 0.09, "Vzz_axis": "at 54° to its shortest bond (to Ga)", "isotope": "27Al", "quadrupole_coupling_size_MHz": 3.24, "highest_NQR_line_MHz": 0.972}, "Al4": {"Vzz_1e21_V_per_m2": 0.44, "asymmetry": 0.67, "Vzz_axis": "along a", "isotope": "27Al", "quadrupole_coupling_size_MHz": 1.55, "highest_NQR_line_MHz": 0.432}}}, "ground_state": {"method": "r²SCAN", "program": "dft", "energy_above_hull_meV_per_atom": 56, "magnetic_order": "none"}, "notes_on_the_results": {"notes": ["At Al1, a coarser mesh of k-points changes the gradient by 11%.", "At Al4, a coarser mesh of k-points changes the gradient by 7%.", "By Löwdin's projections, Al1's p orbital along the axis of Vzz holds 0.86 electrons, and the two across it 0.68 each on average; Al2's p orbital along the axis of Vzz holds 0.75 electrons, and the two across it 0.65 each on average; Al3's p orbital along the axis of Vzz holds 0.75 electrons, and the two across it 0.65 each on average. These counts move charge from anions to cations, so they compare only between sites with like neighbours, and to about 0.03 electron. In our tests an imbalance of under 0.2 electron followed the gradient poorly.", "At Ca1, Ca2, Ga1, Ga2 and Ga3, a coarser mesh of k-points may change the gradient by up to a quarter, or by 0.04 × 10²¹ V/m² where it is small.", "Where the asymmetry is near 1, Vzz's sign and axis say little.", "The remaining notes are on the crystal's structure and ground state.", "The crystal's relaxation moved far from the starting structure."]}, "run_times": {"this_property": ["r²SCAN single point with electric field gradients, 2 runs (28 atoms): 9 s (96 k-points) and 34 s (180 k-points) on 16 vCPUs.", "r²SCAN single point (28 atoms, 162 k-points): 36 s on 16 vCPUs (Intel Xeon).", "Together these used 21 vCPU-minutes."]}}